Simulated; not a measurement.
{"film": "amorphous In–Ga–Zn oxide (In:Ga:Zn = 2:1:3)", "defect": "one H in an oxygen vacancy", "series": "Single H atoms in oxygen vacancies in amorphous In–Ga–Zn oxide (In:Ga:Zn = 2:1:3), from site to site", "method": "Plane-wave PAW DFT in our DFT code, at the one k-point (¼, ¼, ¼) and at the film's own fixed lattice. r²SCAN found the structures, with the middle of a smooth cutoff at 330 eV in the searches and then at 540 eV. HSE06, DD-PBE0 and HISS are single points at those structures, at 510 eV. DD-PBE0 has 1/ε∞ = 0.26 of exact exchange, by the film's calculated ε∞, and HISS is a double range-separated hybrid. An even number of electrons was relaxed without spin, and then tested for a lower magnetic state in r²SCAN, but in the hybrids only at saddles with a narrow gap. \"HSE06, relaxed\" is no single point, but has each structure converged again in HSE06. At each charge DFT relaxed starting structures about the site, and for a full shell that stayed there a learned potential proposed more. The lowest form at the site was taken, which needn't be the lowest in the cell. Where hops were searched, it then settled, step by step, into any lower minimum that it reaches with its electrons kept, either over less than 0.2 eV or, if that minimum is no hop away, by a way no higher than its lowest hop. Values are for the settled form unless they say otherwise. Only forms with the H on metal were searched, and a hydroxyl beside trapped electrons may lie lower. Further electrons count as the defect's if a metal within 4.2 Å of the H has a good share of them, so their trap may be a new bond beside it. Some starts at −1 moved metals or an O by 1 to 3 Å to make room for one, and how fast such a form arises is unknown. The learned potential followed up only the first round of those starts, and only where that gave a new or lower form. A formation energy has the Fermi level at the conduction edge, counts O from ½O₂ and H from ½H₂ at rest, and has Kumagai and Oba's correction for a charge's images. A level (q/q′) is the Fermi level at which those charges tie. Levels are counted from the same method's conduction edge in the perfect cell, with its atoms at rest, so a negative one is in the gap and a positive one in the band. That edge is at Γ, from a 2×2×2 mesh. Electrons that spread over more than a quarter of the atoms are the band's, and give no value. Atoms' shares and charges, lengths and harmonic wavenumbers are r²SCAN's. A free energy adds the ideal gas and three modes for each atom that comes or goes, and no other change in the film's vibrations or edges. To see whether the glass itself had relaxed, each full shell's form was undone, with any missing O put back in the best of up to 25 holes. A form one hop away wasn't, and may include such a gain. It's the end of one of the lowest few hops, and others may end lower. In, Ga and Zn count as bonded to O within 2.65, 2.35 and 2.5 Å, and to H within 2.45, 2.2 and 2.25. A bond to O is broken or made if it passes that by 0.15 Å on both sides. Coordinates are in Å from the O, the vacant site, the H or the middle of two H.", "film's_making": "The film is modelled by 7 cubic, periodic and stoichiometric cells of 162 atoms, with no surface and no hydrogen of their own. A learned potential cooled each from a melt, at 10 K/ps from 1,900 to 700 K, at no pressure. 3 more of this film's cells were dropped for beginning to crystallise. r²SCAN relaxed the cells to zero pressure, though a cube keeps a shear stress of about 1 GPa, and aged them: it put a vacancy (neutral, and +2) or a proton at each O, or a hydride beside each metal atom, relaxed, undid that and relaxed again, and kept any form that was over 0.04 eV lower with no O–O or metal–metal bond. A wider search can still find lower ones. A sputtered or ALD film isn't made so, and its structure may differ.", "known_errors": "At 34 sites r²SCAN's search was repeated with twice the effort and another seed. Of their 60 forms, 49 kept their energy within 0.05 eV. Seven came out lower, by up to 0.4 eV (about 30% of r²SCAN's gap), and four higher, by up to 0.75. Forms in five compositions were relaxed again in cells eight times as large, in r²SCAN at the lower cutoff and with no new search. Some bare vacancies then gave their electrons to the band, and fell by 0.4 to 1.5 eV (30% of r²SCAN's gap or more), so the small cell can hold forms that a film wouldn't. They were all three neutral ones whose filled level lay within 0.3 eV of the conduction edge, three of 13 from there to 0.7, and seven of nine at +1 within 0.6, but none of 13 deeper forms. With electrons kept at the defect, 39 levels moved by 0.05 eV (root mean square; 4% of that gap), and 81 formation energies by 0.06, but 20 others, in which more than five atoms move over 0.5 Å, by 0.18 (15%). At the same structures, 16 r²SCAN levels differed in VASP by 0.04 eV, and 40 formation energies by 0.07 (root mean squares; 3 and 5% of the gap). From each method's conduction edge, 29 levels lay on average 0.57 eV higher in r²SCAN than in the RPA with G₀W₀'s edge, and 0.40 higher in HSE06 (19 and 14% of G₀W₀'s gap). DD-PBE0's and HISS's differed from the RPA's by 2 and 5% of it (root mean squares), though their gaps are 17% wider. Those tests were made before starts that rearrange the film were added at −1. With about twice the starts, that form's energy then stayed within 0.05 eV at 11 of 16 sites, fell at two, by up to 0.7 eV (about half of r²SCAN's gap), and rose at three, by up to 0.5. In cells eight times as large, 20 forms with two electrons trapped beside one H were relaxed again too. Five of the nine whose filled level lay over r²SCAN's conduction edge or within 0.3 eV of it gave them to the band, but none of 11 deeper ones. With their electrons kept, their levels moved by 0.05 eV (root mean square; 3% of r²SCAN's gap). ", "lab_check": "We found no measured thermodynamic level or formation energy of this defect in an amorphous film, so those and their trends with composition are unchecked. In crystalline ZnO, r²SCAN makes H on an O site a shallow donor, as is observed. Five of hydrogen's harmonic wavenumbers in crystalline ZnO and In₂O₃ were 5.3% from measured ones in r²SCAN (root mean square, with the stretches' anharmonicity taken out), which just misses our bar of 5%. This defect's two were 8% low and 5% high. HSE06's gap of amorphous InGaZnO₄ is 21% under measured ones, and DD-PBE0's and HISS's are 8 to 9% over.", "cell": {"atoms": "In24 Ga12 Zn36 O90", "side_Å": 12.63, "film's_density_g/cm³": 6.06}, "site": "cell 4, site 109 (GaZn3), an O that was chosen at random, apart from its cell's others", "that_O_in_the_perfect_film": {"its_metals_(and_how_many_O_each_has)": "Ga at 1.87 Å (4 O), Zn at 1.97 Å (4 O), Zn at 2.02 Å (4 O), Zn at 2.20 Å (5 O)", "Bader_charge_e": -1.3, "electron's_potential_energy_over_the_mean_at_O_eV": 0.02, "atoms_within_3.5_Å_xyz": "O 0.00 0.00 0.00; Ga -0.43 1.73 -0.59; Zn 1.93 -0.25 -0.31; Zn 0.04 -0.46 1.97; Zn -1.78 -0.78 -1.03; O -2.21 1.33 -0.95; O -1.89 -0.52 2.21; O 0.22 3.01 0.52; O 2.62 1.60 -0.53; O 2.18 -0.82 -2.19; O -1.60 -2.71 -0.62; O -1.13 -0.65 -2.93; O 0.18 2.25 -2.29; O 0.59 1.18 2.96; O 0.43 -2.38 2.22; O 2.90 -1.28 1.00; Zn -0.19 -3.28 0.60"}, "cell's_gap_eV": {"r²SCAN": 1.13, "HSE06": 2.23, "DD-PBE0": 3.02, "HISS": 3.15, "HSE06, relaxed": 2.29}, "calculated_static_permittivity_in_the_correction": 14.4, "charges": [{"charge": "+1", "starting_structures": "28", "hydrogen_is": "H on metal", "hydrogen": [{"nearest_O_Å": 2.77, "its_metals": "Zn at 1.66 Å (3 O), Zn at 1.72 Å (3 O)", "Bader_charge_e": -0.43}], "from_the_chosen_site_Å": 0.41, "film's_change": {"furthest_move": "Ga by 1.06 Å", "move_over_0.5_Å": "1 Ga", "bonds_made": "1 Ga–O"}, "atoms_within_3.5_Å_xyz": "H 0.00 0.00 0.00; Zn 1.59 0.05 -0.44; Zn -0.13 -0.28 1.69; Zn -2.27 -0.44 -1.20; O -2.10 -0.29 1.78; O 2.68 -1.05 0.74; O 0.20 -2.20 2.00; O 0.05 3.02 0.34; O 1.92 -0.60 -2.31; O 0.33 1.31 2.78; O 2.40 1.81 -0.77; Zn -0.48 -3.08 0.39; O -1.90 -2.39 -0.80; O -2.48 1.67 -1.05; Ga -1.11 2.90 -1.03; O -1.37 -0.36 -2.96", "H's_wavenumbers_cm⁻¹": [1484, 1077, 545], "formation_energy_eV": {"r²SCAN": 2.57, "HSE06": 2.61, "DD-PBE0": 2.96, "HISS": 3.2, "HSE06, relaxed": 2.66}, "of_which_the_images'_correction_in_r²SCAN_eV": 0.08, "to_add_for_a_free_energy_eV": {"for its O, against 0.2 bar of O₂": {"100 °C": -0.39}, "for its H, against 0.05 bar of H₂": {"100 °C": 0.31, "250 °C": 0.43}, "note": "Those two gases can't be in equilibrium together. In H₂, water sets a far lower potential for O, which wasn't calculated."}}, {"charge": "0", "starting_structures": "8, of which 6 gave electrons to the conduction band and 1 trapped their charge elsewhere in the film", "hydrogen_is": "H on metal", "hydrogen": [{"nearest_O_Å": 2.515, "its_metals": "Zn at 1.65 Å (3 O), Ga at 1.77 Å (4 O)", "Bader_charge_e": -0.46}], "trapped_electrons": {"of_the_highest_filled_level": "Zn with 3 O has 21% (and gains 0.40 e), Zn with 3 O has 9% (and gains 0.12 e), Zn with 3 O has 8% (and gains 0.15 e)", "closest_of_those_metals": "Zn–Zn at 2.64 Å, against 2.61 in the perfect film"}, "from_the_chosen_site_Å": 0.52, "film's_change": {"furthest_move": "O by 2.20 Å", "move_over_0.5_Å": "7 O, 1 Zn and 1 In", "bonds_broken": "4 In–O and 3 Zn–O", "bonds_made": "1 In–O, 1 Ga–O and 3 Zn–O"}, "trapped_electrons'_Kohn–Sham_level_eV": {"r²SCAN": -0.34, "HSE06": -0.92, "DD-PBE0": -1.66, "HISS": -1.48, "HSE06, relaxed": -0.83}, "formation_energy_eV": {"r²SCAN": 5.69, "HSE06": 5.68, "DD-PBE0": 5.72, "HISS": 6.23, "HSE06, relaxed": 5.68}}, {"charge": "−1", "starting_structures": "70, of which 47 gave electrons to the conduction band, 3 went to another place or bonding and 1 trapped their charge elsewhere in the film", "hydrogen_is": "H on metal", "hydrogen": [{"nearest_O_Å": 2.694, "its_metals": "Ga at 1.67 Å (3 O), Zn at 1.73 Å (3 O)", "Bader_charge_e": -0.46}], "trapped_electrons": {"of_the_highest_filled_level": "In with 5 O has 18% (and gains 0.56 e), Zn with 3 O has 15% (and gains 0.31 e)", "closest_of_those_metals": "In–Zn at 2.65 Å, against 3.70 in the perfect film"}, "from_the_chosen_site_Å": 0.32, "film's_change": {"furthest_move": "Zn by 0.88 Å", "move_over_0.5_Å": "2 Zn and 1 O", "bonds_broken": "1 Zn–O", "bonds_made": "1 Zn–O"}, "atoms_within_3.5_Å_xyz": "H 0.00 0.00 0.00; Ga -0.59 1.47 -0.54; Zn 1.69 -0.34 -0.16; O -2.36 1.01 -0.81; Zn -2.33 -0.98 -1.06; O 2.41 1.44 -0.43; O -0.02 2.82 0.53; Zn -0.09 -0.86 2.86; O 2.02 -0.94 -1.99; O -0.08 1.99 -2.25; O -1.95 -0.73 2.24; O 2.67 -1.43 1.03; O 0.34 1.09 3.00; O -1.42 -0.91 -2.86; O -1.89 -2.85 -0.61; O 0.25 -2.72 2.17", "H's_wavenumbers_cm⁻¹": [1540, 1075, 600], "trapped_electrons'_Kohn–Sham_level_eV": {"r²SCAN": 0.37, "HSE06": 0.02, "DD-PBE0": -0.64, "HISS": -0.25, "HSE06, relaxed": -0.31}, "formation_energy_eV": {"r²SCAN": 4.4, "HSE06": 4.18, "DD-PBE0": 3.89, "HISS": 4.31, "HSE06, relaxed": 4.13}, "of_which_the_images'_correction_in_r²SCAN_eV": 0.05, "to_add_for_a_free_energy_eV": {"for its O, against 0.2 bar of O₂": {"100 °C": -0.39}, "for its H, against 0.05 bar of H₂": {"100 °C": 0.31}, "note": "Those two gases can't be in equilibrium together. In H₂, water sets a far lower potential for O, which wasn't calculated."}}], "level_(+1/−1)_from_the_conduction_edge_eV": {"r²SCAN": 0.91, "HSE06": 0.78, "DD-PBE0": 0.46, "HISS": 0.56, "HSE06, relaxed": 0.73}, "stable_charge_at_the_conduction_edge,_before_any_hop": {"r²SCAN": "+1", "HSE06": "+1", "DD-PBE0": "+1", "HISS": "+1", "HSE06, relaxed": "+1"}, "those_methods_agree_on_it": true, "formation_energy_of_this_site's_vacancy_with_no_H,_before_any_settling_elsewhere,_by_charge_eV": {"+2": {"r²SCAN": 2.74, "HSE06": 2.86, "DD-PBE0": 3.56, "HISS": 3.79, "HSE06, relaxed": 2.95}, "0": {"r²SCAN": 3.86, "HSE06": 3.74, "DD-PBE0": 3.78, "HISS": 4.22, "HSE06, relaxed": 3.76}}, "energy_of_filling_it_from_H₂,_for_each_H,_with_electrons_at_the_conduction_edge_eV": {"from charge 0 to +1": {"r²SCAN": -1.29, "HSE06": -1.13, "DD-PBE0": -0.82, "HISS": -1.02, "HSE06, relaxed": -1.1}, "from charge +2 to +1": {"r²SCAN": -0.16, "HSE06": -0.25, "DD-PBE0": -0.6, "HISS": -0.59, "HSE06, relaxed": -0.29}}, "notes": ["At charge 0, in r²SCAN, the highest filled level lies over the conduction edge or within 0.6 eV of it, so in a larger cell the band may take its electrons.", "At charge 0, the form given is a separate and much higher structure, and not the lowest charge's form with one electron fewer, so no level is taken from it.", "At charge −1, in r²SCAN, HSE06 and HISS, the highest filled level lies over the conduction edge or within 0.3 eV of it, so in a larger cell the band may take its electrons."], "note_on_the_runs": "A run of rough relaxations has up to four, with the time of all and the steps of the longest.", "run_times": ["rough r²SCAN relaxations of a search, in our DFT code, 43 runs (162 atoms): 97 to 2,041 s each on 4 vCPUs (AMD EPYC, Intel Xeon).", "relaxations with a learned potential, and not DFT, 2 runs (162 atoms): 6 to 9 s each on one shared H100.", "r²SCAN relaxation and single point, in our DFT code, 3 runs (162 atoms): 240 to 478 s each on 8 vCPUs (AMD EPYC, Intel Xeon).", "single points in HSE06, DD-PBE0, HISS, with the search for lower states, in our DFT code (162 atoms): 1,659 s on 16 vCPUs (Intel Xeon).", "HSE06 relaxation and single point, in our DFT code (162 atoms): 352 s on 16 vCPUs (AMD EPYC).", "r²SCAN force constants by finite differences, in our DFT code, 3 runs (162 atoms): 148 to 395 s each on 8 vCPUs (AMD EPYC, Intel Xeon).", "single points in HSE06, DD-PBE0, HISS, with the search for lower states, in our DFT code, 2 runs (162 atoms): 52 to 132 s each on one H100.", "HSE06 relaxation and single point, in our DFT code, 2 runs (162 atoms): 27 to 53 s each on one H100.", "the molecule O₂ in each method, in our DFT code (2 atoms): 46 s on one H200.", "the molecule H₂ in each method, in our DFT code (2 atoms): 46 s on one H200.", "rough r²SCAN relaxations of a search, in our DFT code (162 atoms): 7 s on one H200.", "r²SCAN relaxation and single point, in our DFT code (162 atoms): 18 s on one H200.", "single points in HSE06, DD-PBE0, HISS, with the search for lower states, in our DFT code (162 atoms): 35 s on one H200.", "HSE06 relaxation and single point, in our DFT code (162 atoms): 26 s on one H200.", "single points in r²SCAN, HSE06, DD-PBE0, HISS, with the search for lower states, in our DFT code (162 atoms): 97 s on one H200.", "single points in HSE06, with the search for lower states, in our DFT code (162 atoms): 31 s on one H200."]}